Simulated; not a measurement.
{"formula": "KCu3Te2", "space_group": "C2/m", "property": "point defect", "of": {"defect": "Sb on Te's site", "site": ["Te", "4i", 0.2034, 0, 0.6993]}, "method": {"name": "HSE06 supercell at one k-point, with the atoms held where r²SCAN left them after a search in PBEsol, and corrected for its size", "program": "VASP 6.6.1, with our DFT code for the band gap and the permittivities, and pydefect 0.10.1 for the correction", "known_error": "Only two deep acceptors' levels were checked, which were 0.06 and 0.13 eV deeper than measured."}, "notes": ["Only the nearest neighbours are listed, so longer bonds may be left out.", "A shallow level's depth isn't the hybrid's own, since the model takes its mass and permittivity from the study in r²SCAN.", "The remaining notes are on the crystal's structure and ground state.", "r²SCAN puts Cu's and Ag's filled d levels too high, so such a compound's gap is typically 0.6 to 1.1 eV too narrow, and can close."], "caution": "Some of these results are doubtful; see the notes after them.", "values": {"host_band_gap_eV": 1.36, "stable_charges": [0, -1], "transition_levels": [{"charges": "0/-1", "above_valence_band_eV": 0.03, "below_conduction_band_eV": 1.33, "kind": "shallow acceptor"}]}, "structure": {"cell": {"a": 16.455, "b": 4.233, "c": 8.694, "beta": 111.02}, "sites": [["K", "4i", 0.1312, 0, 0.0438], ["Cu", "4i", 0.0863, 0, 0.4147], ["Cu", "4i", 0.3004, 0, 0.5227], ["Cu", "4i", 0.4173, 0, 0.4094], ["Te", "4i", 0.2034, 0, 0.6993], ["Te", "4i", 0.4782, 0, 0.7513]], "relaxed_in": "r²SCAN", "starting_structure": "a measured one from the Crystallography Open Database"}, "ground_state": {"method": "r²SCAN", "program": "our DFT code", "energy_above_hull_meV_per_atom": 20, "magnetic_order": "none"}, "notes_on_the_results": {"notes": ["Charges from +1 to −1 were calculated, in a supercell of 48 atoms whose images lie 9.8 Å apart. There, at one mean-value k-point, away from Γ, VASP relaxed nine defect structures with PBEsol, and then, with r²SCAN, the best at each charge that the defect held. A relaxation stops, often at its first step in the second functional, once it is predicted to gain under 4 meV more in the first or 8 meV in the second, and that gain is counted. One that runs out of steps may have up to 50 meV left. The size correction (after Kumagai and Oba) uses a static permittivity taken as 10 to 20 by axis. In our DFT code's perturbation theory with r²SCAN a polar vibration is too near zero in frequency to fix the permittivity, and that vibration is taken as real and very soft. Of two sites it is on the one that is lowest at a charge of −1, by 0.30 eV in PBEsol. Its other charges were started only there, and on another site its levels may differ.", "VASP then ran HSE06 on two of the defect's structures and on the perfect cell, with the atoms held. Those are the states that were stable in r²SCAN or might become so, and the hybrid hasn't tested any other charge. The valence-band top is the perfect cell's highest level, moved by r²SCAN's step from its k-point to the true top, and the gap of 1.4 eV is HSE06's by our DFT code. These values leave out spin–orbit coupling, which narrows the ground state's gap by 0.06 eV.", "As the Fermi level rises through the gap, the defect's charge goes from 0 to −1. (0/−1) is shallow: no deeper state of its hole was found, and a hydrogen-like model with a calculated band mass of 0.4 free-electron masses binds it by roughly 0.031 eV. No positive state was found to be stable in the gap.", "Counting from the valence-band top, the study from r²SCAN's energies, in the same gap, has (0/−1) shallow, about 0.031 eV from the valence-band top by a hydrogen-like model.", "At a charge of −1, it has 6 Cu at 2.55 to 2.75 Å and 3 K at 3.50 to 3.54 Å, where Te had 6 Cu at 2.53 to 2.85 Å and 3 K at 3.54 to 3.60 Å.", "At a charge of 0, HSE06 leaves a force of 1.2 eV/Å, net of any in the perfect cell, on an atom of a localised state that misses being stable by 0.27 eV, so that state might gain up to some tenths of an eV by relaxing."]}, "run_times": {"this_property": ["Our DFT code, r²SCAN single point (12 atoms, 36 k-points): 8 s on 4 vCPUs (Intel Xeon 6975P-C).", "Our DFT code, HSE06 single point with band energies (12 atoms, 60 k-points, bands at 3 k-points): 1.7 min on 16 vCPUs (AMD EPYC 9R45).", "Our DFT code, HSE06 single point (12 atoms, 60 k-points): 71 s on 16 vCPUs (AMD EPYC 9R45).", "Our DFT code, r²SCAN single point with band energies (12 atoms, 80 k-points, bands at 4 k-points): 5 s on 16 vCPUs (Intel Xeon).", "Our DFT code, r²SCAN DFPT Γ-point phonons, permittivity and Born charges with their ground state (12 atoms, 96 k-points, further k-points of its own for the field's response): 2.1 min on 16 vCPUs (Intel Xeon).", "pydefect, finite-size charge corrections, 9 runs: 2 to 3 s each on 4 vCPUs, summing to 22 s.", "Its runs, timed or not, include those on the perfect crystal, and the semilocal search for the defect's structures."]}}